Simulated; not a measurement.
{"formula": "NbS2I2", "space_group": "C2/m", "property": "refractive index and optical absorption", "method": {"name": "r²SCAN+rVV10 by independent particles, moved to HSE06's gap, without excitons, local fields, phonons or spin–orbit coupling", "program": "dft", "known_error": "In our tests on 54 crystals with direct gaps over 1.2 eV, it missed the refractive index measured below the gap by 3% on average, while Abbe numbers were about a quarter too high, and absorption near the edge was often only half the measured."}, "notes": ["Local fields would lower the index and the absorption most for light polarised perpendicular to its layers. In our tests on four layered semiconductors, that index less the one within the layers was 0.2 to 0.6 too high, so a large birefringence may be half the real one, and a small one many times too small or of the wrong sign. If p, d or f levels of I form a band edge, spin–orbit coupling mixes them, which can brighten a weak or forbidden transition, though not one that parity forbids, and can shrink the spread between polarisations.", "The onsets share the error of HSE06's gap. We have no test on such crystals, and in our tests on other compounds of early transition metals HSE06 was usually wider than the measured gap, mostly an edge of absorption, by 0.4 to 1.0 eV.", "Coordinates of k are in the reciprocal axes of the conventional cell.", "The remaining notes are on the crystal's structure and ground state.", "The gap in r²SCAN+rVV10 is typically 20 to 30% too narrow, by our tests."], "values": {"refractive_index_at_long_wavelengths": 2.56, "electronic_permittivity": 6.54, "refractive_index_at_589_nm": 2.77, "refractive_index_at_589_nm_by_polarisation": {"at 37° from c": 2.55, "along b": 2.86, "at 18° from a": 2.9}, "birefringence_at_long_wavelengths": 0.235, "birefringence_at_589_nm": 0.346, "abbe_number": null, "onset_of_direct_absorption_at_1_per_μm_eV": 2.59, "onset_above_band_gap_eV": 0.42, "onset_of_direct_absorption_at_10_per_μm_eV": 3.2, "direct_absorption_at_589_nm_per_μm": 0, "efficiency_of_an_ideal_solar_cell_0.5_μm_thick_by_direct_absorption_percent": 10.3}, "structure": {"cell": {"a": 7.127, "b": 11.694, "c": 7.342, "beta": 108.71}, "sites": [["Nb", "4g", 0, 0.1216, 0], ["S", "4i", 0.1228, 0, 0.2932], ["S", "4i", 0.299, 0, 0.1261], ["I", "8j", 0.2422, 0.1979, 0.7618]], "relaxed_in": "r²SCAN+rVV10", "starting_structure": "a calculated one, made by putting other elements into a structure from the Materials Project or the Crystallography Open Database and relaxing it with the learned potential PET-OMat"}, "ground_state": {"method": "r²SCAN+rVV10", "program": "dft", "energy_above_hull_meV_per_atom": 0, "magnetic_order": "none"}, "notes_on_the_results": {"notes": ["Every transition is moved up by 0.67 eV, which makes the least direct gap 2.29 eV, as in HSE06. The band gap in HSE06 is 2.16 eV, and without phonons nothing is absorbed between the two.", "The transition across r²SCAN+rVV10's least direct gap, at a point near k = (0, 0.84, 0.5), is weak: its Kane energy 2|p|²/m is 0.02 eV, as a mean over polarisations. The first transition at that point whose mean Kane energy is 1 eV or more lies 1.67 eV higher.", "Direct absorption that is under 1 per μm, but can still matter in a thick piece, begins at the least direct gap of 2.29 eV.", "Some polarisation reaches 1 per μm at 2.53 eV, and at 2.91 eV all of them do, a spread of 0.37 eV. The first polarisation lies at 7° from a and the last at 42° from c, 73° apart.", "Up to 9 eV, the mean ε₂, smoothed by 0.1 eV, has peaks of 9.1 at 3.8 eV and 9.2 at 5.8 eV.", "The mean index rises by 0.2305 from 656 to 486 nm, for an Abbe number of 7.7, which doesn't count, since the crystal absorbs at or near those wavelengths.", "Sunlight (AM1.5G) offers 11.2 mA/cm² above the band gap of 2.16 eV, of which a film 500 nm thick on a mirror, with no reflection at its front, absorbs 6.0 by direct transitions. With only the radiative loss of a perfect absorber with that gap, a film's efficiency would be 10.3%."]}, "run_times": {"this_property": ["HSE06 single point with band energies (10 atoms, 36 k-points, bands at 5 k-points): 35 s on 16 vCPUs (Intel Xeon).", "r²SCAN+rVV10 single point with independent-particle optics (10 atoms, 63 k-points, 121 bands, k·p interpolation between the k-points): 66 s on 4 vCPUs (Intel Xeon).", "r²SCAN+rVV10 single point with independent-particle optics (10 atoms, 63 k-points, 1 k-point for the optics, 29 empty bands): 36 s on 4 vCPUs (Intel Xeon).", "Together these used 16 vCPU-minutes."]}}